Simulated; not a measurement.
{"guest": "Sn", "face": "TiN(100)", "about": "Sn in place of Ti, from the face inwards. That bears on whether it gathers at the face of a growing film of TiN, or is buried in it.", "method": "Plane-wave PAW DFT in VASP 6.6.1, with its usual datasets at 450 eV. rev-vdW-DF2 made the structures, from the proposals of the learned potential PET-MAD. RPBE, BEEF-vdW and r²SCAN+rVV10 are single points on those, with all lengths scaled to each one's own lattice. The face is an ideal one, in a small cell with no other defect, and energies are electronic unless they say otherwise. The slab is Ti48N48, 10.6 Å thick with its lowest 32 atoms held, in a cell of 0.72 nm² by 24.1 Å. Its k-mesh is 3×3 for structures and 4×4 shifted for energies, which are extrapolated from a Gaussian smearing of 0.2 eV, and have a dipole correction. The slab's runs have no spin, and each state was tested for a magnet from one start in rev-vdW-DF2. Against rev-vdW-DF2's, lengths are +1.1% in RPBE, +0.6% in BEEF-vdW, +0.0% in r²SCAN+rVV10. The guest is counted from solid α-Sn, and the atom that it replaces from solid Ti, which needn't be in equilibrium with this compound.", "search": "One Ti atom was replaced in each of 3 of its planes. At each site, PET-MAD relaxed 32 starts up to 1.5 Å off the site, and DFT the lowest one or two that stayed within 2.4 Å of it and left the other atoms on theirs. Any structure in which whole planes of the film had slid was set aside, even if lower, since these values are for the unfaulted film. The guest may be lower between the atoms, on top of the face, or where a neighbour has filled the site, none of which is sought here, and nor is any barrier.", "known_errors": ["Our check against measurements, mostly quoted ones, had only lone atoms in pure metals, with no halogen and only two on a lattice site. It added the interstitials' zero-point energies. For the deepest H's energy against the enthalpy of solution in the bulk, in 14 cases (H), rev-vdW-DF2 was off by a mean 0.11 eV (24% of their mean size), and by 21% in the changes between them, which met our mark. The first figure is 42% in RPBE, 52% in BEEF-vdW and 23% in r²SCAN+rVV10. For the face's state against the deepest, beside the enthalpy of segregation, in 15 cases (C, S, Si and H), rev-vdW-DF2 was off by a mean 0.29 eV (23% of their mean size), and by 56% in the changes between them, which missed our mark. The first figure is 25% in RPBE, 25% in BEEF-vdW and 30% in r²SCAN+rVV10. Those on a lattice site were off by 0.70 eV (50%) and 0.75 eV (79%), against measurements that we had marked beforehand as weak.", "In random samples, the differences between a case's states and tops moved by a mean 0.01 eV (1% of their mean size) and at most 0.10 eV, in 174 cases, with two more k-points each way in rev-vdW-DF2. Lone atoms' formation energies then moved by a mean 0.01 eV (1% of their mean size) and at most 0.14 eV, in 171 cases. The Bader charges' grid wasn't tested.", "Our DFT code, a second code with its own datasets, differed on the energies between states and tops by a mean 0.02 eV (1% of their mean size) and at most 0.14 eV, in 122 cases, and in r²SCAN+rVV10 by a mean 0.02 eV (1% of their mean size) and at most 0.15 eV, in 122 cases. It didn't repeat the formation energies.", "On lattice sites, a larger slab moved those differences in rev-vdW-DF2 by a mean 0.11 eV (13% of their mean size) and at most 0.53 eV, in 18 cases, and the formation energies by a mean 0.09 eV (5% of their mean size) and at most 0.59 eV, in 20 cases.", "Between the atoms, a larger slab moved those differences in rev-vdW-DF2 by a mean 0.08 eV (4% of their mean size) and at most 0.37 eV, in 9 cases, and the formation energies by a mean 0.05 eV (4% of their mean size) and at most 0.20 eV, in 9 cases.", "With three times the starts, on the same potential, 1 of 119 states and 1 of 15 tops were new or over 0.05 eV lower."], "sites": [{"site_under_the_outermost_atoms_Å": 0.2, "the_guest_lies": "beside or over the vacancy, rather than in it", "formation_energy_eV": {"rev-vdW-DF2": 3.39, "RPBE": 3.25, "BEEF-vdW": 3.16, "r²SCAN+rVV10": 3.44, "range": "0.28 eV, 8% of their mean size", "signs": "agree"}, "energy_over_that_at_4.2_Å_eV": {"rev-vdW-DF2": -3.67, "RPBE": -3.56, "BEEF-vdW": -3.65, "r²SCAN+rVV10": -3.63, "range": "0.11 eV, 3% of their mean size", "signs": "agree"}, "in_rev-vdW-DF2": {"move_off_the_site_Å": 1.18, "height_over_the_clean_face's_outermost_atoms_Å": 1.01, "nearest_neighbours_Å": {"N": [2.39, 2.39, 2.39, 2.4]}, "bader_charge_e": 1.1, "largest_move_of_a_film_atom_Å": 0.09, "it_and_its_neighbours_Å": "Sn 0.00 0.00 1.01; N 0.00 -2.16 -0.01; N 2.16 0.00 -0.01; N 0.00 2.16 -0.01; N -2.16 0.00 -0.01"}}, {"site_under_the_outermost_atoms_Å": 2.2, "the_guest_lies": "in the site", "formation_energy_eV": {"rev-vdW-DF2": 7.41, "RPBE": 7.15, "BEEF-vdW": 7.17, "r²SCAN+rVV10": 7.46, "range": "0.31 eV, 4% of their mean size", "signs": "agree"}, "energy_over_that_at_4.2_Å_eV": {"signs": "agree"}, "in_rev-vdW-DF2": {"move_off_the_site_Å": 0.07, "height_over_the_clean_face's_outermost_atoms_Å": -2.13, "nearest_neighbours_Å": {"N": [2.14, 2.14, 2.14, 2.14, 2.16, 2.19], "Ti": [2.97, 2.97, 2.97, 2.97]}, "bader_charge_e": 1.96, "largest_move_of_a_film_atom_Å": 0.09, "it_and_its_neighbours_Å": "Sn 0.00 0.00 -2.13; N 2.14 0.00 -2.12; N 0.00 -2.14 -2.12; N 0.00 2.14 -2.12; N -2.14 0.00 -2.12; N 0.00 0.00 -4.29; N 0.00 0.00 0.06; Ti 2.19 0.00 -0.11; Ti 0.00 -2.19 -0.11; Ti 0.00 2.19 -0.11; Ti -2.19 0.00 -0.11"}}, {"site_under_the_outermost_atoms_Å": 4.2, "the_guest_lies": "in the site", "formation_energy_eV": {"rev-vdW-DF2": 7.05, "RPBE": 6.8, "BEEF-vdW": 6.81, "r²SCAN+rVV10": 7.07, "range": "0.27 eV, 4% of their mean size", "signs": "agree"}, "in_rev-vdW-DF2": {"move_off_the_site_Å": 0.01, "height_over_the_clean_face's_outermost_atoms_Å": -4.26, "nearest_neighbours_Å": {"N": [2.13, 2.13, 2.13, 2.13, 2.14, 2.19]}, "bader_charge_e": 2.01, "largest_move_of_a_film_atom_Å": 0.12, "it_and_its_neighbours_Å": "Sn 0.00 0.00 -4.26; N 2.13 0.00 -4.27; N 0.00 2.13 -4.27; N -2.13 0.00 -4.27; N 0.00 -2.13 -4.27; N 0.00 0.00 -6.40; N 0.00 0.00 -2.07"}}], "run_times": ["rev-vdW-DF2 single points on a crystal at several volumes in VASP, 3 runs (2 atoms): 444 to 539 s each on 16 vCPUs (AMD EPYC).", "RPBE single points on a crystal at several volumes in VASP, 3 runs (2 atoms): 38 to 63 s each on 16 vCPUs (AMD EPYC, Intel Xeon).", "BEEF-vdW single points on a crystal at several volumes in VASP, 3 runs (2 atoms): 399 to 542 s each on 16 vCPUs (AMD EPYC, Intel Xeon).", "r²SCAN+rVV10 single points on a crystal at several volumes in VASP, 3 runs (2 atoms): 128 to 303 s each on 16 vCPUs (AMD EPYC).", "a search with the learned potential PET-MAD, 4 runs (96 atoms): 50 to 88 s each on 16 vCPUs (AMD EPYC).", "rev-vdW-DF2 relaxation of a slab in VASP, with the learned potential PET-MAD choosing the steps, 5 runs (96 atoms): 2,217 to 4,468 s each on 16 vCPUs (AMD EPYC, Intel Xeon).", "rev-vdW-DF2 single point on a slab in VASP, with Bader's charges by critic2, 4 runs (96 atoms): 1,274 to 2,994 s each on 16 vCPUs (AMD EPYC, Intel Xeon).", "RPBE, BEEF-vdW and r²SCAN+rVV10 single points on a slab in VASP, 4 runs (96 atoms): 6,034 to 7,557 s each on 16 vCPUs (AMD EPYC, Intel Xeon).", "rev-vdW-DF2 test for spin in VASP, 4 runs (96 atoms): 16,120 to 24,811 s each on 16 vCPUs (AMD EPYC, Intel Xeon)."]}